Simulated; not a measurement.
{"formula": "Hf2V3Si4", "space_group": "P2_1/c", "property": "orbital make-up of the electronic states", "method": {"name": "r²SCAN, with Löwdin's projections of the states", "program": "our DFT code", "known_error": "In our tests on 61 crystals, our DFT code and VASP agreed within 0.05 eV on a centre and 1 point on a share nine times in ten, but another choice of orbitals often changes a share by 10 to 60% of itself, and typically moves a centre by 0.1 eV, or by 0.3 for an early metal's d and 0.7 for a metal's p."}, "notes": ["Our DFT code projects the states on free atoms' orbitals, made orthogonal by Löwdin's method, and our own script averages over energy, so counts and shares are approximate.", "A shell's centre is the mean energy of the middle 80% of its filled states, over all its element's atoms, and its marks are the means around their 10% and 90% points. Its count includes its share of the bonds, so a formally empty shell has one too.", "Energies are from the Fermi level, and states are counted down to −17 eV. A shell may have gaps between its marks, so its centre is a mean and needn't be a level. Weight in a distant band can pull a mark far out, and the centre too.", "Densities of states are of both spins, and are converged to about 5%, except beside narrow peaks and in dips. Those at the Fermi level are averaged over about 0.1 eV, so beside a steep edge they take in its tail.", "The rest of the states lies in shells that aren't named, such as most elements' outer s, or in no orbital, as between the atoms. Most metals' empty p shells aren't projected on, so their neighbours' counts and shares take in part of that weight.", "These states are calculated without spin–orbit coupling, which would split Hf 5d."], "structure": {"cell": {"a": 6.573, "b": 6.565, "c": 6.452, "beta": 109.58}, "sites": [["Hf", "4e", 0.3105, 0.1704, 0.4405], ["V", "2a", 0, 0, 0], ["V", "4e", 0.2476, 0.6714, 0.2527], ["Si", "4e", 0.0014, 0.1285, 0.6311], ["Si", "4e", 0.4192, 0.541, 0.6407]], "relaxed_in": "r²SCAN", "starting_structure": "a calculated one from the Alexandria database"}, "values": {"filled_shells": {"Hf 5d": {"electrons_per_atom": 3.3, "centre_eV": -3.09, "lower_mark_eV": -7.6, "upper_mark_eV": -1.0}, "V 3d": {"electrons_per_atom": 4.1, "centre_eV": -2.15, "lower_mark_eV": -5.1, "upper_mark_eV": -0.6}, "Si 3p": {"electrons_per_atom": 3.0, "centre_eV": -3.97, "lower_mark_eV": -7.3, "upper_mark_eV": -2.1}}, "states_at_the_fermi_level_per_eV_per_atom": 0.46, "mean_states_per_eV_per_atom_in_ranges_from_the_fermi_level": {"−1.5 to 0 eV": 0.49, "−0.3 to 0 eV": 0.36, "0 to 0.3 eV": 0.58, "0 to 1.5 eV": 0.82}, "shares_at_the_fermi_level_percent": {"V 3d": 70, "Hf 5d": 18, "Si 3p": 7, "the rest": 5}, "states_at_the_fermi_level_per_eV_per_atom_of_its_element": {"Hf 5d": 0.37, "V 3d": 0.97, "Si 3p": 0.069}}, "ground_state": {"method": "r²SCAN", "program": "our DFT code", "energy_above_hull_meV_per_atom": 0, "magnetic_order": "none"}, "notes_on_the_results": {"notes": ["Within 1.5 eV of the Fermi level the density of states, per eV and atom and averaged over about 0.1 eV, is highest (1.22) at the upper end of that range. Within 1.5 eV of the Fermi level it is lowest (0.17) at −0.35 eV."]}, "run_times": {"this_property": ["Our DFT code, r²SCAN single point with density of states (18 atoms, 6×6×6 k-mesh, 1,210-point k-mesh for the density of states): 82 s on 16 vCPUs (AMD EPYC)."]}}